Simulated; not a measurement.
{"formula": "AlVO4", "space_group": "P2/c", "property": "elastic stiffness", "method": {"name": "r²SCAN, from the stresses under small strains with the atoms relaxed, at 0 K", "program": "dft", "known_error": "In our tests of r²SCAN on semiconductors and insulators without moments, the bulk modulus was typically 6% from the measured one (167 crystals), and the shear modulus 4%, mostly too high (57)."}, "notes": ["The remaining notes are on the crystal's structure and ground state.", "The gap in r²SCAN is typically 20 to 30% too narrow, by our tests."], "caution": "Some of these results are doubtful; see the notes after them.", "structure": {"cell": {"a": 4.346, "b": 5.354, "c": 4.693, "beta": 90.03}, "sites": [["Al", "2e", 0, 0.1626, 0.25], ["V", "2f", 0.5, 0.6771, 0.25], ["O", "4g", 0.2325, 0.1203, 0.5881], ["O", "4g", 0.2721, 0.3807, 0.0736]], "relaxed_in": "r²SCAN", "starting_structure": "a guess, made by putting other elements into a known structure and scaling its cell"}, "values": {"bulk_modulus_GPa": null, "shear_modulus_GPa": null, "young_modulus_GPa": null, "poisson_ratio": null, "elastically_stable": null, "elastic_constants_GPa": null, "density_g_per_cm3": 4.32}, "ground_state": {"method": "r²SCAN", "program": "dft", "energy_above_hull_meV_per_atom": 63, "magnetic_order": "none"}, "notes_on_the_results": {"notes": ["Two cells with opposite strains lie on average 0.08 meV per atom lower than they would if their stress were linear in the strain, so the stresses give no reliable elastic constants. That happens where the structure is a shallow saddle at 0 K, so that a small strain of either sign tips its atoms off their places.", "A linear fit to the stresses all the same gives, in GPa, C₁₁ = 373, C₁₂ = 160, C₁₃ = 162, C₂₂ = 368, C₂₃ = 153, C₃₃ = 453, C₄₄ = 98.8, C₅₅ = 149, C₆₆ = −89.7, C₁₅ = 5.8, C₂₅ = 0.8, C₃₅ = 25.7, C₄₆ = −78.2 (atoms relaxed under strains of about 1%, x along a and y in the plane of a and b). By those the crystal would be mechanically unstable, but such a fit can't show that it is. These numbers may be far off, and don't count as results.", "The remaining notes are on the crystal's structure and ground state.", "The crystal lies 63 meV per atom above another structure of this formula, one from the Materials Project in space group P-1."]}, "run_times": {"this_property": ["r²SCAN relaxation in a fixed cell for the elastic constants, 9 runs (12 atoms, 160 k-points): from 4 s (1 step) to 28 s (6 steps) on 16 vCPUs, summing to 2.3 min."]}}